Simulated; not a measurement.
{"step": "CHCHCCHCH* → CHCHC* + C2H2*", "face": "PtSi(011)", "about": "Part of a network of reactions for the thermal atomic layer deposition of PtSi on itself. The slab was cut from the crystal at rev-vdW-DF2's lattice (a = 5.657, b = 3.626, c = 5.967 Å), and is 8.2 Å thick, with its lowest 50% of atoms held and Si outermost. In rev-vdW-DF2 it had the lowest surface energy of 37 endings of 9 low-index faces that aren't polar, each in its smallest cell, at chemical potentials midway between those of the film's equilibria with its two neighbouring solids. In rev-vdW-DF2's tests of this slab with Cl, CO and an adatom, a finer k-mesh than the energies' moved an energy of adsorption by up to 0.02 eV (1.4%), and more held layers by 0.11 eV (9.7%), where the percentages are of those energies' mean size.", "method": "Plane-wave PAW DFT in our DFT code. rev-vdW-DF2 made the structures and vibrations, from starts that learned potentials proposed, and r²SCAN+rVV10, optB88-vdW and RPBE are single points on those structures. optB88-vdW is close kin to rev-vdW-DF2, so their agreement shows little, and RPBE has no dispersion, so it binds large fragments too weakly. A star marks what is adsorbed. Each fragment is alone in its cell on a clean face, where a film that grows is crowded and rough. Energies are electronic, with no zero-point energy unless they say so. The slab is Pt48Si48, with its lowest 48 atoms held, in a cell of 1.58 nm² by 25 Å, with a dipole correction. Its k-mesh is 2×2 shifted for structures and 2×2 shifted for energies, which are extrapolated from a Gaussian smearing of 0.2 eV. Each energy had a search for lower electronic states. rev-vdW-DF2's also tested for a magnet, and the other methods have spin only where it found one. Wavenumbers are with the slab held still, so by the reduced mass the stretch of a bond to one of its atoms is too low, by up to about half where that atom is much the lighter. Reactants and products are each at their lowest found, and apart, from runs that aren't among those timed here. Atoms count as bonded within 1.22 times the sum of their covalent radii plus 0.1 Å, and hollows of different stacking aren't told apart.", "search": "The learned potential PET-MAD began 18 scans and 40 guesses with the bonds half made, and refined the lowest, which it also tried at 24 other places. Another learned potential climbed from 32 copies of the lowest tops. DFT tried 3 of the lowest paths, and a lower one may exist. Moves between sites and conformers are taken to be faster than the step. One calculator jumped between all these structures, which is the likely cause of any warning on its trajectory's energy.", "known_errors": ["Against 15 barriers of small molecules on Ru, Rh, Ir and NiAl, derived from measurements (three are those of functionals that match molecular beams, one of them RPBE), the mean absolute error was 0.41 eV (46% of the mean size) in rev-vdW-DF2, 0.50 (55%) in r²SCAN+rVV10, 0.35 (39%) in optB88-vdW and 0.16 (18%) in RPBE. On average rev-vdW-DF2 put the 7 from the gas 0.56 eV (77%) too low, the 5 splittings on the surface 0.29 eV (31%) too low and the 3 recombinations 0.28 eV (22%) too high. In rev-vdW-DF2, 29 differences between them of over 0.2 eV (0.87 on average) were 58% off, and 86% had the right sign. So rev-vdW-DF2 missed our pass mark (0.2 eV and 25%, with differences under 50% off and 85% right in sign). RPBE met it. Trends between faces are barely tested. No measured case had a halogen, a precursor or a large ligand, or was on Mo or a silicide.", "A random 162 steps were searched again on PET-MAD alone, about three times as hard and from another seed. In rev-vdW-DF2 its top was over 0.1 eV lower (about 14% of a typical barrier) in 24, and that much higher in 11. Only 10 of the lower ones were converged saddles that lead to the products, and those were at most 0.5 eV lower.", "As a test of the program alone, VASP made r²SCAN+rVV10 single points on the same structures for 1099 steps of smaller fragments without spin. Its barriers differed from our DFT code's by a mean 0.004 eV (0.6% of their mean size), and by at most 0.03."], "outcome": "The top is a saddle that was converged on DFT's forces, with a negative curvature along its mode. DFT relaxations from its two sides gave the structures before and after it. Those could stop at 0.05 eV/Å, so either may be a shelf and no true minimum.", "top_above_the_reactants_eV": {"rev-vdW-DF2": 2.73, "r²SCAN+rVV10": 2.85, "optB88-vdW": 2.71, "RPBE": 2.75, "range": "0.14 eV, 5% of their mean size (0.14 eV without RPBE)"}, "reaction_energy_eV": {"rev-vdW-DF2": 1.32, "r²SCAN+rVV10": 1.41, "optB88-vdW": 1.31, "RPBE": 1.37, "range": "0.10 eV, 7% of their mean size (0.10 eV without RPBE)", "signs": "agree"}, "rates": {"about": "By transition-state theory, at kT/h over the highest in free energy of the top and the two sides, with no tunnelling, diffusion or count of equivalent paths. Where two fragments meet, a constant is per site, and is to be multiplied by both coverages. The adsorbate's atoms vibrate harmonically on a rigid slab, with imaginary modes and those under 50 cm⁻¹ raised to that, which understates the entropy of what is loosely bound.", "°C": [200, 300, 400], "forward": {"rev-vdW-DF2_zero_point_change_to_the_top_eV": -0.11, "rev-vdW-DF2_prefactor_over_the_top_at_300_°C_per_s": "2.2e+13", "log10_rate_constant_per_s": {"rev-vdW-DF2": [-14.7, -9.7, -6.2], "r²SCAN+rVV10": [-16.0, -10.8, -7.1], "optB88-vdW": [-14.4, -9.5, -6.0], "RPBE": [-14.9, -9.9, -6.3], "range": [1.6, 1.3, 1.1], "range_without_RPBE": [1.6, 1.3, 1.1]}}, "backward": {"rev-vdW-DF2_zero_point_change_to_the_top_eV": -0.05, "rev-vdW-DF2_prefactor_over_the_top_at_300_°C_per_s": "1.4e+13", "log10_rate_constant_per_s": {"rev-vdW-DF2": [-1.4, 1.2, 3.0], "r²SCAN+rVV10": [-1.8, 0.9, 2.7], "optB88-vdW": [-1.3, 1.3, 3.1], "RPBE": [-1.1, 1.5, 3.3], "range": [0.7, 0.6, 0.6], "range_without_RPBE": [0.5, 0.4, 0.4]}}}, "in_rev-vdW-DF2": {"apart": {"CHCHCCHCH*": "C to 1 Si (×2); C to 1 Pt and 1 Si", "C2H2*": "C to 1 Si (×2)", "CHCHC*": "C to 2 Pt and 1 Si; C to 1 Si"}, "along_the_path": {"before": {"eV_against_the_top_on_the_structures_mesh": -2.71, "parting_C5–C6_Å": 1.43, "bonded": "C to 1 Si (×3)"}, "top": {"eV_against_the_top_on_the_structures_mesh": 0.0, "parting_C5–C6_Å": 2.16, "bonded": "C to 1 Si (×3); C to 1 Pt and 1 Si"}, "after": {"eV_against_the_top_on_the_structures_mesh": -2.15, "parting_C5–C6_Å": 3.24, "bonded": "C to 1 Si (×3); C to 2 Pt and 1 Si"}}, "at_the_top": {"bonds_to_the_slab_Å": {"C1–Si(s)": [1.86], "C5–Si(s)": [1.77], "C5–Pt(s)": [2.23], "C6–Si(s)": [2.14], "C8–Si(s)": [1.9]}, "own_bonds_Å": {"C1–H2": 1.09, "C1–C3": 1.37, "C3–H4": 1.1, "C3–C5": 1.42, "C6–H7": 1.09, "C6–C8": 1.36, "C8–H9": 1.1}, "bader_charge_e": -2.4, "bader_charges_e": {"C1": -0.73, "H2": 0.05, "C3": 0.0, "H4": 0.05, "C5": -0.84, "C6": -0.37, "H7": 0.05, "C8": -0.67, "H9": 0.05}, "work_function_eV": {"clean": 5.07, "with_it": 4.57}, "d_band_centre_of_the_bonded_atoms_when_clean_eV": -3.52, "largest_move_of_a_slab_atom_Å": 0.51, "wavenumbers_cm-1": "422i 119 133 209 221 265 384 387 460 527 567 590 624 691 879 887 1062 1069 1148 1188 1299 1367 1401 2976 3022 3055 3065", "structure_Å": "C1 0.00 0.00 1.77; H2 0.27 0.71 2.55; C3 -0.55 -1.21 2.12; H4 -0.68 -1.48 3.17; C5 -1.02 -2.10 1.12; C6 -2.13 -3.79 1.88; H7 -1.87 -3.50 2.90; C8 -2.75 -4.98 1.64; H9 -2.92 -5.64 2.50; Si(s) -0.03 0.48 -0.03; Pt(s) -0.27 -1.82 -0.96; Si(s) -2.52 -2.48 0.24; Si(s) -3.53 -5.37 -0.05"}}, "notes_on_the_results": {"doubts": ["The minimum just after the top lies 0.72 eV below the products apart, so the way back from there is that much higher."]}, "run_times": ["a search for a fragment's poses with the learned potential PET-MAD (105 atoms): 851 s on 16 vCPUs (AMD EPYC).", "a search for a step's saddles with the learned potential PET-MAD (105 atoms): 2,289 s on 16 vCPUs (Intel Xeon).", "rev-vdW-DF2 search for a saddle and its ends in our DFT code, with the learned potential PET-MAD choosing the steps, 2 runs (105 atoms): 792 to 2,526 s each on 16 vCPUs (AMD EPYC, Intel Xeon).", "rev-vdW-DF2 relaxation of a slab in our DFT code (96 atoms): 43 s on 16 vCPUs (AMD EPYC).", "rev-vdW-DF2 single point on a slab in our DFT code, with a search for lower electronic states, 3 runs (96 to 105 atoms): 25 to 1,018 s each on 16 vCPUs (AMD EPYC, Intel Xeon).", "r²SCAN+rVV10 single point on a slab in our DFT code, with a search for lower electronic states, 2 runs (96 to 105 atoms): 137 to 270 s each on 16 vCPUs (AMD EPYC, Intel Xeon).", "optB88-vdW single point on a slab in our DFT code, with a search for lower electronic states, 2 runs (96 to 105 atoms): 42 to 133 s each on 16 vCPUs (AMD EPYC, Intel Xeon).", "RPBE single point on a slab in our DFT code, with a search for lower electronic states, 2 runs (96 to 105 atoms): 25 to 26 s each on 16 vCPUs (AMD EPYC).", "searches for saddles and their ends with a learned potential, and not DFT (105 atoms): 18 s on one shared H100.", "rev-vdW-DF2 force constants of an adsorbate by finite differences in our DFT code, 2 runs (105 atoms): 576 to 1,313 s each on 16 vCPUs (AMD EPYC, Intel Xeon)."]}